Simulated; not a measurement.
{"film": "amorphous In–Ga–Zn oxide (In:Ga:Zn = 2:3:1)", "defect": "one added H", "method": "Plane-wave PAW DFT in VASP 6.6.1, with the potentials In_d, Ga_d_GW, Zn, O and H, at 450 eV, in a periodic amorphous cell of about 72 metal atoms, made self-consistent at the one k-point (¼, ¼, ¼). Each run begins with a rough one in PBEsol, which in a charged cell gives a BRMIX warning, as it starts from neutral atoms. Every run is a single point at a structure that r²SCAN relaxed in our DFT code, in a cell that a learned potential had quenched. A defect's structure is a minimum from a search about one site. It needn't be the lowest there, nor its charge the stable one. The cell has one defect for about 100 O, and a uniform background cancels any charge. Its O are matched to the perfect film's by the least movement, which also names any vacant site, and a distance from the defect is from the nearest of that site and its H. r²SCAN and LAK are meta-GGAs, and HSE06 is a screened hybrid. A quadrupole coupling, as NMR sees it, is C_Q = eQV_zz/h, where V_zz is the largest principal value in size of the electric field gradient at the nucleus, with the atoms at rest and no spin. η is that tensor's asymmetry, from 0 to 1, and near 1 the sign of C_Q means little. Q is 2.85783 for ²H, −25.58 for ¹⁷O, 772 for ¹¹⁵In, 107 for ⁷¹Ga and 122 for ⁶⁷Zn, in mb (Pyykkö, Mol. Phys. 116, 1328, 2018), the last good to 8%. The cores are frozen, so their polarisation is left out. The atoms described are any H, any hydroxyl's O, the nearest metal to any H on metal and, where electrons are trapped, the nearby metal or pair of metals whose spheres gain most s electrons in r²SCAN. Beside an H, those must also match the metals that hold the electrons in our DFT code. If that leaves no O or no metal, the most changed one is added, which is that within 4 Å whose 1s level the defect moves most, up or down. In, Ga and Zn count as bonded to O within 2.65, 2.35 and 2.5 Å, and to H within 2.45, 2.2 and 2.25, and H to O within 1.3.", "film's_making": "The film is modelled by 8 cubic, periodic and stoichiometric cells of 174 atoms, with no surface and no hydrogen of their own. A learned potential cooled each from a melt, at 10 K/ps from 1,900 to 700 K, at no pressure. r²SCAN relaxed the cells to zero pressure, though a cube keeps a shear stress of about 1 GPa, and aged them: it put a vacancy (neutral, and +2) or a proton at each O, or a hydride beside each metal atom, relaxed, undid that and relaxed again, and kept any form that was over 0.04 eV lower with no O–O or metal–metal bond. A wider search can still find lower ones. A sputtered or ALD film isn't made so, and its structure may differ.", "known_errors": "Against PySCF's r²SCAN with all electrons in 11 small molecules, the gradients at In, Ga and Zn were on average 10 to 12% too small with the usual potentials, and 2 to 4% with semicore ones, which free the next s and p shells. With either they were about 4% too small at O, and 3% too large at H. In four cells of amorphous InGaZnO₄, semicore potentials raised In's by 10%, Ga's by 9% and Zn's by 4%. No value here is corrected for that. In five defects' cells with the usual potentials, a cutoff of 600 eV or four k-points moved an element's in r²SCAN by under 1% on average. No larger cell was tried, and no second code has repeated a film.", "lab_check": "Against seven measured couplings of Zn, Ga and O in crystalline oxides and hydroxides, r²SCAN's median miss was 20%, which misses our bar of 15%, LAK's 20% and HSE06's 18%. r²SCAN's were 20 to 26% too small at three Ga, 43% at the one Zn, and up to 17% too large at three O. With semicore potentials, which we tried afterwards, its median miss was 18%. We found none at In or H, or in a film.", "series": "Quadrupole couplings: added H atoms in amorphous In–Ga–Zn oxide (In:Ga:Zn = 2:3:1)", "cell": {"name": "cell 4, site 168", "atoms_with_no_defect": "In24 Ga36 Zn12 O102", "side_Å": 13.04, "film's_density_g/cm³": 5.81}, "charge": "−1", "hydrogen_is": "H on metal", "atoms_within_4_Å_of_the_defect_or_described_below,_by_their_numbers_in_this_cell,_xyz_in_Å": "H 174: 0.00 0.00 0.00; In 16: -0.63 -0.66 1.73; In 21: 0.36 1.67 -1.07; O 141: -2.27 -1.17 -0.04; Ga 50: -1.65 -0.84 -1.85; O 132: 1.29 0.14 2.30; O 168: -1.18 0.91 -2.22; O 100: 2.38 1.23 -0.65; O 104: -1.77 1.06 2.10; O 81: 0.63 2.95 0.52; O 135: 0.18 -2.63 1.72; Zn 64: -3.04 0.67 0.63; O 140: -0.38 -1.93 -2.51; In 10: 2.27 1.90 1.48; Ga 42: 3.11 -0.27 -1.45; In 15: 2.06 -2.68 0.90; O 99: 3.31 -1.70 -0.32; O 171: -3.10 2.15 -0.54; O 148: 2.31 -0.48 -3.05", "about_this_form": ["This form came from a search for H on metal, which usually isn't the lowest at this charge: in r²SCAN a hydroxyl beside a metal–metal bond is often lower."], "nuclei": [{"nucleus": "²H of atom 174", "is": "an H on metal", "neighbours_(and_how_many_O_each_metal_has)": "In at 1.96 Å (5 O), In at 2.02 Å (4 O); nearest O at 2.55 and 2.64 Å", "C_Q_MHz": {"r²SCAN": 0.046, "LAK": 0.049, "HSE06": 0.048}, "η": {"r²SCAN": 0.13, "LAK": 0.13, "HSE06": 0.13}}, {"nucleus": "¹⁷O of atom 104", "is": "the most changed O within 4 Å", "neighbours_(and_how_many_O_each_metal_has)": "Ga at 1.80 Å (4 O), Zn at 1.98 Å (4 O), In at 2.09 Å (5 O)", "from_the_defect_Å": 2.94, "in_the_perfect_film": "Ga at 1.82 Å (4 O), Zn at 1.96 Å (4 O), In at 2.05 Å (5 O)", "moved_from_there_Å": 0.39, "in_the_perfect_film_in_r²SCAN": {"C_Q_MHz": -5.47, "η": 0.75}, "C_Q_MHz": {"r²SCAN": -5.11, "LAK": -4.82, "HSE06": -5.36}, "η": {"r²SCAN": 0.73, "LAK": 0.71, "HSE06": 0.71}}, {"nucleus": "¹¹⁵In of atom 16", "is": "the nearest metal to an H on metal", "neighbours": "O at 2.09, 2.14, 2.16, 2.21 and 2.47 Å; H at 1.96 Å; nearest metal Zn at 2.97 Å", "from_the_defect_Å": 1.96, "in_the_perfect_film": "O at 2.05, 2.08, 2.11, 2.14 and 2.42 Å; nearest metal Zn at 3.03 Å", "moved_from_there_Å": 0.26, "in_the_perfect_film_in_r²SCAN": {"C_Q_MHz": 318, "η": 0.72}, "C_Q_MHz": {"r²SCAN": 207, "LAK": 207, "HSE06": 217}, "η": {"r²SCAN": 0.43, "LAK": 0.43, "HSE06": 0.44}}], "other_atoms_within_4_Å": {"columns": "the atom (and its neighbours), its distance from the defect in Å, C_Q in MHz in the perfect film in r²SCAN, the same here in r²SCAN, LAK and HSE06, and η here in r²SCAN", "rows": ["In 21 (4 O and 1 H, was 4 O) 2.02 -315 -270 -267 -289 0.45", "O 141 (InGa2Zn) 2.55 2.79 3.45 3.27 3.58 0.43", "Ga 50 (4 O) 2.62 -17.8 -16.7 -16.7 -17.5 0.72", "O 132 (In2Ga) 2.64 5.08 4.62 4.23 4.91 0.55", "O 168 (In2Ga) 2.67 4.46 3.35 3.10 3.53 0.55", "O 100 (In2Ga) 2.76 4.15 2.79 2.56 2.98 0.56", "O 81 (In3) 3.07 5.95 5.78 5.41 6.03 0.19", "O 135 (In3Zn, was In2Zn) 3.15 3.47 2.77 2.54 2.96 0.54", "Zn 64 (4 O) 3.18 21.6 -21.6 -21.8 -22.3 0.57", "O 140 (GaZn2) 3.19 5.50 5.58 5.18 5.75 0.60", "In 10 (6 O) 3.31 -116 -110 -110 -116 0.82", "Ga 42 (4 O) 3.45 -9.9 9.6 9.7 10.0 0.74", "In 15 (5 O) 3.50 -294 -290 -287 -307 0.65", "O 99 (InGa2) 3.74 6.08 6.24 5.80 6.48 0.33", "O 171 (In2Zn) 3.81 6.01 5.82 5.33 6.11 0.41", "O 148 (GaZn2) 3.86 4.67 4.71 4.30 4.93 0.62"]}, "run_times": ["r²SCAN ground state, with core levels and field gradients, in VASP, 2 runs (174 to 175 atoms): 665 to 1,023 s each on 16 vCPUs (AMD EPYC, Intel Xeon).", "LAK ground state, with core levels and field gradients, in VASP (175 atoms): 1,054 s on 16 vCPUs (AMD EPYC).", "HSE06 ground state, with core levels and field gradients, in VASP (175 atoms): 3,715 s on 16 vCPUs (AMD EPYC)."]}